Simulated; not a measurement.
{"formula": "K2ZrOsO6", "space_group": "Fm-3m", "property": "magnetic ground state among collinear orders", "method": {"name": "r²SCAN", "program": "dft", "known_error": "On oxides and halides that come out as metals without a U in our tests, it told rightly whether a magnet has a net moment or is an antiferromagnet in 25 of 44, and gave moments to 32 of 38 that have no magnetic order. Its competing phases and elements may have used any of our builds. Put on one zero, their energies agreed within 0.13 meV per atom in nine of ten, but about one magnetic run in fifty ended in another state."}, "notes": ["The moments are spins alone, and a site's is that within a sphere whose radius is about 0.4 of its atom's shortest bond. That holds only a third to three quarters of a 4d or 5d ion's spin.", "The values with spin–orbit coupling rest on a further run, with no atom moved and the spins started along c. All the others leave it out.", "Without a U, r²SCAN can turn an insulating oxide or halide with moments into a metal.", "The magnetic orders were compared without spin–orbit coupling, which is strong on Os, and can change which is lowest.", "r²SCAN can give a metal moments that are too large, or that the real one lacks, and can choose the wrong order."], "caution": "Some of these results are doubtful; see the notes after them.", "values": {"magnetic_order": "antiferromagnetic", "kind_of_order_is_decided_in_this_method": true, "net_moment_μB_per_formula_unit": 0.0, "site_moments_μB": {"Os": [0.73, -0.73], "O": [0.05, -0.05]}, "with_spin_orbit": {"sizes_of_spin_moments_μB": {"Os": 0.67}}, "without_it_on_the_same_k_points": {"sizes_of_spin_moments_μB": {"Os": 0.73}}, "list_of_orders": [{"order": "the ground state's order (spins opposed in half of the Os–Os pairs at 5.67 Å)", "energy_meV_per_magnetic_atom": -56}, {"order": "spins opposed in 2/3 of the Os–Os pairs at 5.67 Å", "energy_meV_per_magnetic_atom": -10.2}, {"order": "parallel spins", "energy_meV_per_magnetic_atom": 0}, {"order": "no moments", "energy_meV_per_magnetic_atom": 48}]}, "structure": {"cell": {"a": 8.014}, "sites": [["K", "8c", 0.25, 0.25, 0.25], ["Zr", "4a", 0, 0, 0], ["Os", "4b", 0.5, 0.5, 0.5], ["O", "24e", 0.2612, 0, 0]], "relaxed_in": "r²SCAN", "starting_structure": "a calculated one from the Alexandria database"}, "ground_state": {"method": "r²SCAN", "program": "dft", "energy_above_hull_meV_per_atom": 0}, "notes_on_the_results": {"notes": ["By their coarse meshes of k-points, the list's energies can be several meV off.", "Spins are opposed in half of the Os–Os pairs at 5.67 Å and in all at 8.01 Å. The spins form alternating (111) layers, 4.6 Å apart.", "This is the lowest state found from 14 collinear starts. The list's distances and energies, per Os, are from rougher runs with fewer k-points, on the structure relaxed from parallel spins. With the two compared states relaxed and with the full k-points, this state lies 76 meV per Os below parallel spins."]}}